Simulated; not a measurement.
{"material": "I4/mcm Ni₂B(101) on Pm-3m ScRh₃(100)", "family": "joints between two conductors", "design": {"substrate": "ScRh3", "film": "Ni2B", "fit": 1}, "method": "One abrupt interface between two stoichiometric slabs in vacuum, at 0 K, with the film strained to the substrate. Indices are on the axes of each space group's standard setting. Each crystal was relaxed beforehand in r²SCAN+rVV10 in VASP. The learned potential PET-MAD ranked its faces and endings, and with D3 chose the arrangement, and but for magnetic metals and some other magnets set the film's thinning and inner displacements and each slab's far face, which DFT holds as they are. r²SCAN+rVV10 in our DFT code (PAW, 480 eV, dipole correction) relaxed up to 6 Å on each side of the interface, and the same atoms of each slab alone, for up to three pairs of endings. The values are those of the pair with the highest work of separation less the cost of its two cuts, which is the potential's less what the bare slabs gain in DFT.", "check_against_measurements": {"summary": "The works were compared with published values for 30 pairs. The 6 pairs of solid elements, whose values rest on estimated surface energies, were 0.27 J/m² off (root mean square), but the 24 of a metal on a carbide, nitride or boride, mostly measured as liquid drops and then raised by 28% (the median by which the solid metals' calculated surface energies exceed their liquids' measured surface tensions), were 1.3 J/m² too high on average, and their differences hardly beat predicting none (1.15 against 1.26 J/m²). The work functions of 41 faces, nearly all of elements, were 0.31 eV off, and 0.11 eV too low on average. Works between other compounds, and the distance, are unchecked. About a fifth of the library was added after this comparison: most of its magnets, ordered alloys and semimetals, every crystal of over 24 atoms, and those with Pr, Nd or a noble gas.", "properties": {"work of separation": {"bar": "missed, with an error in a change of 1.18 J/m², against a bar of 0.45 and 1.44 for predicting no change", "least_change_taken_as_resolved": "1.45 J/m²"}, "contact potential": {"bar": "missed, with an error in a change of 0.41 eV, against a bar of 0.30 and 0.82 for predicting no change", "least_change_taken_as_resolved": "0.45 eV"}}}, "warnings": ["Nothing tests how far the two crystals would react in time, or whether this interface could be grown. Other faces, endings or oxygen contents can give very different values."], "substrate": {"formula": "ScRh3", "space_group": "Pm-3m", "lattice_lengths_A": [3.891, 3.891, 3.891], "face": "(100)", "cells_in_the_ending": 1, "outer_planes_before_relaxing": "ScRh, Rh₂ at 1.9 Å", "on_the_relaxed_bare_face": "each element's outermost atom lies at a depth of 0.0 Å for Sc and 0.1 Å for Rh", "bare_work_function_eV": 4.46}, "film": {"formula": "Ni2B", "space_group": "I4/mcm", "lattice_lengths_A": [4.922, 4.922, 4.195], "face": "(101)", "cells_in_the_ending": 1, "outer_planes_before_relaxing": "NiB, Ni at 0.5 Å, NiB at 1.7 Å, Ni at 2.1 Å", "on_the_relaxed_bare_face": "each element's outermost atom lies at a depth of 0.0 Å for Ni and 0.3 Å for B", "note": "The lattice lengths are the unstrained crystal's, and the bare levels the strained film's.", "bare_work_function_eV": 5.02}, "fit": "4 cells of Ni₂B(101) on 4 of ScRh₃(100), with [1-1-1] along [010], in 60.6 Å² and 132 atoms; the film is strained by −0.5% and −4.4% in the plane and +3.1% along its normal", "values": {"work_of_separation_J_per_m2": 4.4, "shortest_distance_across_A": 2.12, "contact_potential_eV": 0.56}, "standard_errors": {"work_of_separation_J_per_m2": 0.06, "contact_potential_eV": 0.23, "shortest_distance_across_A": 0.03}, "definitions": {"work_of_separation_J_per_m2": "The energy to part the interface into two relaxed slabs, with the film still strained.", "shortest_distance_across_A": "The shortest distance between an atom of the substrate and one of the film.", "contact_potential_eV": "The film's work function less the substrate's, on the bare faces that join.", "standard_errors": "Rough allowances for tied endings, a field in a slab, charge in r²SCAN's bands or a semimetal's gap on the k-mesh. They aren't statistical, and leave out the method's own error."}, "search": ["the learned potential PET-MAD, with D3's dispersion, relaxed 32 placings of 2 pairs of endings, and has a work of separation of 4.44 J/m² for this one", "ScRh₃ ends, before relaxing and in one cell of its face, in ScRh, Rh₂ at 1.9 Å", "Ni₂B ends, before relaxing and in one cell of its face, in NiB, Ni at 0.5 Å, NiB at 1.7 Å, Ni at 2.1 Å"], "other_endings": ["in the same DFT with ScRh₃ ending in Rh₂, ScRh at 1.9 Å, which ranks 0.13 J/m² behind: contact potential +0.10 eV and work of separation 4.29 J/m², with a bare work function of 4.92 eV for ScRh₃ and B–Rh nearest across (its joined cell's furthest atom, of B, moved 0.51 Å)", "another pair of endings ties with the first, in this ranking or in the potential's alone, so its values could have come first"], "bonding": "shortest distance across 2.12 Å (B–Rh, the film's atom first); contacts within 1.17 times their covalent radii and 0.7 Å of both atoms' shortest: B–Rh 5.0 per nm² at 2.12–2.18 Å, Ni–Rh 13.2 per nm² at 2.28–2.81 Å, Ni–Sc 18.2 per nm² at 2.52–2.94 Å, B–Sc 5.0 per nm² at 2.67–2.78 Å", "structure": {"cell_A": [[3.891, 0.0, 0.0], [0.0, 15.563, 0.0], [0.0, 0.0, 35.84]], "symbols": "Rh Rh Sc Rh Rh Rh Sc Rh Rh Rh Sc Rh Rh Rh Sc Rh Rh Rh Sc Rh Rh Rh Sc Rh Rh Rh Sc Rh Rh Rh Sc Rh Rh Rh Sc Rh Rh Rh Sc Rh Rh Rh Sc Rh Rh Rh Sc Rh Ni B Ni Ni B Ni Ni B Ni Ni B Ni Ni B Ni Ni B Ni Ni B Ni Ni B Ni Ni B Ni Ni B Ni Ni B Ni Ni B Ni Ni B Ni Ni B Ni Ni B Ni Ni B Ni Ni B Ni Ni B Ni Ni B Ni Ni B Ni Ni B Ni Ni B Ni Ni B Ni Ni B Ni Ni B Ni Ni B Ni Ni B Ni Ni B Ni", "substrate_atoms": 48, "positions_from_the_learned_potential_A": [[0.0, 1.95, 7.05], [1.95, 15.56, 7.05], [0.0, 0.0, 8.9], [1.95, 1.94, 8.87], [0.0, 1.94, 10.82], [1.95, 15.56, 10.82], [3.86, 15.55, 12.74], [1.96, 1.95, 12.75], [0.03, 1.96, 14.62], [1.88, 15.51, 14.66], [3.79, 0.01, 16.61], [1.98, 1.94, 16.33], [0.0, 5.84, 7.05], [1.95, 3.88, 7.05], [0.0, 3.89, 8.9], [1.95, 5.84, 8.87], [0.0, 5.84, 10.82], [1.95, 3.89, 10.82], [0.04, 3.93, 12.75], [2.0, 5.87, 12.78], [0.12, 5.84, 14.73], [2.04, 3.95, 14.68], [0.2, 3.86, 16.68], [2.21, 5.82, 16.68], [0.0, 9.73, 7.05], [1.95, 7.77, 7.05], [0.0, 7.78, 8.9], [1.95, 9.73, 8.87], [0.0, 9.73, 10.82], [1.95, 7.78, 10.82], [0.02, 7.8, 12.8], [1.93, 9.71, 12.8], [3.87, 9.73, 14.77], [1.99, 7.78, 14.77], [0.06, 7.79, 16.72], [1.9, 9.77, 16.71], [0.0, 13.62, 7.05], [1.95, 11.67, 7.05], [0.0, 11.67, 8.9], [1.95, 13.62, 8.87], [0.0, 13.62, 10.82], [1.95, 11.67, 10.82], [3.85, 11.65, 12.78], [1.89, 13.58, 12.76], [3.78, 13.6, 14.68], [1.86, 11.66, 14.73], [3.68, 11.72, 16.67], [1.68, 13.66, 16.65], [0.27, 3.12, 28.79], [0.25, 5.22, 28.56], [2.21, 4.74, 28.39], [1.18, 6.57, 27.26], [3.11, 6.01, 27.02], [0.2, 4.23, 26.71], [2.12, 4.82, 25.58], [3.08, 3.01, 25.35], [0.16, 6.38, 25.08], [0.11, 4.33, 23.96], [2.05, 3.8, 23.69], [2.05, 5.89, 23.46], [0.06, 6.5, 22.29], [1.0, 4.71, 22.05], [2.94, 4.19, 21.81], [1.9, 6.01, 20.64], [3.81, 5.45, 20.41], [0.9, 3.69, 20.16], [2.78, 4.23, 18.93], [2.68, 6.32, 18.7], [0.68, 5.81, 18.58], [1.24, 14.79, 28.79], [1.23, 1.33, 28.56], [3.18, 0.85, 28.39], [2.15, 2.67, 27.26], [0.19, 2.12, 27.02], [1.18, 0.34, 26.71], [3.09, 0.93, 25.58], [0.16, 14.68, 25.35], [1.13, 2.49, 25.08], [1.09, 0.44, 23.96], [3.02, 15.48, 23.69], [3.02, 2.0, 23.46], [1.03, 2.62, 22.32], [2.01, 0.78, 22.1], [0.07, 0.26, 21.83], [2.91, 2.12, 20.77], [0.97, 1.59, 20.47], [2.0, 15.33, 20.2], [0.02, 0.39, 19.14], [3.8, 2.41, 18.92], [1.87, 1.91, 18.63], [2.21, 10.9, 28.79], [2.2, 13.0, 28.56], [0.27, 12.53, 28.39], [3.12, 14.35, 27.26], [1.17, 13.79, 27.02], [2.15, 12.01, 26.71], [0.17, 12.6, 25.58], [1.14, 10.79, 25.35], [2.1, 14.16, 25.08], [2.06, 12.11, 23.96], [0.11, 11.58, 23.69], [0.1, 13.67, 23.46], [2.04, 14.25, 22.32], [3.03, 12.45, 22.05], [1.09, 11.9, 21.8], [0.12, 13.76, 20.74], [2.06, 13.25, 20.4], [3.04, 11.47, 20.13], [1.13, 12.14, 18.93], [1.12, 14.25, 18.65], [3.1, 13.66, 18.62], [3.19, 7.01, 28.79], [3.17, 9.11, 28.56], [1.24, 8.63, 28.39], [0.21, 10.46, 27.26], [2.14, 9.9, 27.02], [3.12, 8.12, 26.71], [1.14, 8.71, 25.58], [2.11, 6.9, 25.35], [3.08, 10.27, 25.08], [3.03, 8.22, 23.96], [1.08, 7.69, 23.69], [1.08, 9.78, 23.46], [3.01, 10.36, 22.28], [0.07, 8.58, 22.02], [2.01, 8.05, 21.79], [1.02, 9.88, 20.64], [2.92, 9.36, 20.31], [3.86, 7.57, 20.13], [1.92, 8.16, 18.85], [1.94, 10.29, 18.75], [3.87, 9.74, 18.52]], "relaxed_positions_A": [[0.0, 1.95, 7.05], [1.95, 15.56, 7.05], [0.0, 0.0, 8.9], [1.95, 1.94, 8.87], [0.0, 1.94, 10.82], [1.95, 15.56, 10.82], [3.86, 15.55, 12.75], [1.96, 1.95, 12.72], [0.03, 1.95, 14.64], [1.87, 15.5, 14.68], [3.79, -0.01, 16.64], [1.98, 1.94, 16.31], [0.0, 5.84, 7.05], [1.95, 3.88, 7.05], [0.0, 3.89, 8.9], [1.95, 5.84, 8.87], [0.0, 5.84, 10.82], [1.95, 3.89, 10.82], [0.04, 3.91, 12.75], [1.99, 5.85, 12.75], [0.13, 5.83, 14.74], [2.05, 3.95, 14.69], [0.21, 3.88, 16.71], [2.21, 5.82, 16.67], [0.0, 9.73, 7.05], [1.95, 7.77, 7.05], [0.0, 7.78, 8.9], [1.95, 9.73, 8.87], [0.0, 9.73, 10.82], [1.95, 7.78, 10.82], [0.02, 7.78, 12.8], [1.94, 9.71, 12.77], [3.87, 9.71, 14.76], [1.99, 7.78, 14.77], [0.06, 7.78, 16.73], [1.9, 9.75, 16.7], [0.0, 13.62, 7.05], [1.95, 11.67, 7.05], [0.0, 11.67, 8.9], [1.95, 13.62, 8.87], [0.0, 13.62, 10.82], [1.95, 11.67, 10.82], [3.85, 11.65, 12.78], [1.9, 13.59, 12.73], [3.75, 13.6, 14.71], [1.85, 11.65, 14.72], [3.67, 11.7, 16.67], [1.67, 13.63, 16.65], [0.27, 3.15, 28.79], [0.26, 5.26, 28.56], [2.21, 4.78, 28.39], [1.18, 6.6, 27.26], [3.11, 6.05, 27.02], [0.2, 4.27, 26.71], [2.12, 4.85, 25.58], [3.08, 3.05, 25.35], [0.16, 6.42, 25.08], [0.12, 4.37, 23.96], [2.05, 3.84, 23.69], [2.05, 5.93, 23.45], [0.06, 6.53, 22.29], [1.01, 4.72, 22.07], [2.95, 4.21, 21.8], [1.9, 6.03, 20.66], [3.8, 5.49, 20.4], [0.9, 3.7, 20.17], [2.79, 4.24, 18.93], [2.7, 6.31, 18.74], [0.71, 5.81, 18.58], [1.24, 14.83, 28.79], [1.23, 1.36, 28.56], [3.18, 0.89, 28.39], [2.15, 2.71, 27.26], [0.2, 2.16, 27.02], [1.18, 0.38, 26.71], [3.09, 0.96, 25.58], [0.16, 14.72, 25.35], [1.13, 2.53, 25.08], [1.09, 0.48, 23.96], [3.03, 15.51, 23.69], [3.02, 2.04, 23.45], [1.03, 2.63, 22.32], [2.02, 0.8, 22.1], [0.08, 0.28, 21.81], [2.91, 2.13, 20.76], [0.97, 1.62, 20.47], [2.01, 15.35, 20.2], [0.03, 0.41, 19.12], [3.81, 2.42, 18.92], [1.88, 1.91, 18.59], [2.21, 10.94, 28.79], [2.2, 13.04, 28.56], [0.27, 12.56, 28.39], [3.13, 14.38, 27.26], [1.17, 13.83, 27.02], [2.15, 12.05, 26.71], [0.17, 12.64, 25.58], [1.14, 10.83, 25.35], [2.11, 14.2, 25.08], [2.06, 12.15, 23.96], [0.11, 11.62, 23.69], [0.1, 13.71, 23.45], [2.04, 14.27, 22.31], [3.04, 12.48, 22.05], [1.1, 11.94, 21.79], [0.12, 13.78, 20.73], [2.05, 13.28, 20.38], [3.06, 11.49, 20.12], [1.16, 12.12, 18.9], [1.16, 14.24, 18.67], [3.14, 13.65, 18.59], [3.19, 7.05, 28.79], [3.17, 9.15, 28.56], [1.24, 8.67, 28.39], [0.21, 10.49, 27.26], [2.14, 9.94, 27.02], [3.12, 8.16, 26.71], [1.14, 8.74, 25.58], [2.11, 6.94, 25.35], [3.08, 10.31, 25.08], [3.03, 8.26, 23.96], [1.08, 7.73, 23.69], [1.08, 9.82, 23.45], [3.01, 10.39, 22.28], [0.08, 8.6, 22.03], [2.01, 8.08, 21.78], [1.03, 9.91, 20.65], [2.94, 9.39, 20.32], [3.87, 7.59, 20.12], [1.93, 8.16, 18.84], [1.97, 10.26, 18.76], [3.89, 9.73, 18.51]], "largest_force_eV_per_A": 0.012}, "run_times": ["structure search with the learned potential PET-MAD and D3 (132 atoms): 223 s on 16 vCPUs (AMD EPYC).", "r²SCAN+rVV10 relaxation of a slab in our DFT code, 5 runs (48 to 132 atoms): 51 to 445 s each on 16 vCPUs (AMD EPYC).", "r²SCAN+rVV10 single point of a slab in our DFT code, 5 runs (48 to 132 atoms): 17 to 318 s each on 16 vCPUs (AMD EPYC)."]}